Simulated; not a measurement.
{"formula": "K6VBr8", "space_group": "Fm-3m", "property": "effective masses", "method": {"name": "r²SCAN+U+rVV10 without spin–orbit coupling or phonons, as the bare bands' conductivity masses, averaged over each edge's carriers at 300 K", "program": "The DFT code and BoltzTraP2 26.3.1"}, "notes": ["The distance to the next band is the least at one k-point, among the states within 0.1 eV of the edge.", "A density-of-states mass is that of one band with both spins which would hold as many carriers.", "Spin–orbit coupling splits a degenerate valence top, and in our tests on nine cubic crystals made the holes' density-of-states mass 1.8 times lighter.", "The moments are held in their order, which a real crystal may have lost at 300 K. Another order, even of nearly the same energy, can halve or double a heavy mass.", "These masses can depend strongly on the U, and with the same U two codes differed by a quarter in one of our tests. Real carriers in such a crystal may hop as small polarons, which are left out.", "The remaining notes are on the crystal's structure and ground state.", "In our tests on five chlorides and bromides, the gap in r²SCAN with a U was up to 1.5 eV too narrow.", "r²SCAN+U+rVV10 can choose the wrong magnetic order, or give one to a crystal that really has none."], "caution": "Some of these results are doubtful; see the notes after them.", "structure": {"cell": {"a": 12.889}, "sites": [["K", "24d", 0, 0.25, 0.25], ["V", "4a", 0, 0, 0], ["Br", "8c", 0.25, 0.25, 0.25], ["Br", "24e", 0.2103, 0, 0]], "relaxed_in": "r²SCAN+U+rVV10 (U = 1 eV on V)", "starting_structure": "a calculated one, made by putting other elements into a structure from the Materials Project or the Crystallography Open Database and relaxing it with the learned potential PET-OMat"}, "values": {"electron_mass_mₑ": 1.7, "electron_density_of_states_mass_mₑ": 1.9, "effective_density_of_conduction_states_at_300_K_per_cm3": 6.7e+19, "conduction_bottom_at": "X", "distance_to_the_next_conduction_band_of_its_spin_eV": 0.2, "distance_to_the_conduction_bottom_of_the_other_spin_eV": 0.22, "hole_mass_mₑ": 28, "hole_density_of_states_mass_mₑ": 17, "effective_density_of_valence_states_at_300_K_per_cm3": 1.7e+21, "valence_top_at": "X", "distance_to_the_next_valence_band_of_its_spin_eV": 0.0, "distance_to_the_valence_top_of_the_other_spin_eV": 1.74}, "ground_state": {"method": "r²SCAN+U+rVV10", "program": "dft", "energy_above_hull_meV_per_atom": 25, "magnetic_order": "ferromagnetic", "kind_of_order_is_decided_in_this_method": false}, "notes_on_the_results": {"notes": ["Two bands of one spin meet at the valence top, to within 5 meV.", "HSE06 puts the conduction bottom at Γ, so the electrons' masses may differ from these.", "The remaining notes are on the crystal's structure and ground state.", "The magnetic order is undecided, since the lowest states are too close to rank with confidence. The spins lie 9.1 Å or more apart and hardly couple, so they would be paramagnetic at all but the lowest temperatures.", "The gap depends on the order: in r²SCAN+U+rVV10 and on the same k-points, another state, with opposed spins and no net moment, has a gap that is 0.07 eV wider."], "on_the_method": {"known_error": "We have no test on magnets or on bands as narrow as its holes', whose masses depend strongly on the functional and the U, and whose real carriers often hop as small polarons."}}, "run_times": {"this_property": ["r²SCAN+U+rVV10 single point with band energies, 5 runs (15 atoms, 4×4×4 k-mesh, spin-polarised): from 13 s (bands at 10 k-points) to 77 s (bands at 320 k-points) on 16 vCPUs, summing to 2.7 min.", "r²SCAN+U+rVV10 single point with band energies (15 atoms, 4×4×4 k-mesh, bands at 1 k-point, spin-polarised): 39 s on 4 vCPUs (Intel Xeon).", "BoltzTraP2, band interpolation and Boltzmann transport (15 atoms, 7 bands, 101 irreducible k-points): 4 s on 4 vCPUs (AMD EPYC).", "Together these used 46 vCPU-minutes."]}}